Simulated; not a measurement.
{"formula": "Na2In2GeSe6", "space_group": "Cc", "property": "the gap in a hybrid that is tuned to an exact condition in this crystal", "method": {"name": "an optimally tuned hybrid, starting from the crystal as relaxed in r²SCAN+rVV10", "program": "Our DFT code; Quantum ESPRESSO 7.5 and the patched development version 8.0dev_s227 for the tuning; Wannier90 4.0.3", "run_in": "an optimally tuned hybrid with spin–orbit coupling", "in_general": "It is a PBE-based variant of Wing et al.'s hybrid (arXiv:2012.03278). Exact exchange has a share 1/ε∞ at long range. At short range it is tuned until removing an electron from a valence Wannier function costs its level's depth. Elements beyond Ni bring spin–orbit coupling. On 16 simple solids' measured cells, ours missed measured gaps by 0.13 eV on average, 0.4 at worst, allowing for omitted zero-point motion. Quantum ESPRESSO gives the energies, Wannier90 the function, pydefect the images' term and our DFT code the bands. Our own scripts find the share and the function's level and spread, and take spin–orbit coupling and off-mesh edges from a simpler hybrid.", "caveats": ["With r²SCAN's permittivity in place of a hybrid's, this version's gaps lay 0.1 eV under the published method's on average in 16 solids, and 0.3 eV under at most."]}, "notes": ["The crystal as relaxed in r²SCAN+rVV10 was calculated, with no atom moved, in a hybrid based on PBE whose share of exact exchange changes smoothly with the distance between electrons, from one value to another, and is half-way at 1.3 Å. That distance, set by a range parameter of 0.2 per bohr, is held fixed. Quantum ESPRESSO and Wannier90 tuned the share, and our DFT code gave the bands."], "structure": {"cell": {"a": 12.725, "b": 8.096, "c": 12.822, "beta": 108.9}, "sites": [["Na", "4a", 0, 0.0763, 0], ["Na", "4a", 0.2184, 0.3052, 0.67], ["In", "4a", 0.0364, 0.4209, 0.3135], ["In", "4a", 0.3513, 0.0644, 0.0087], ["Ge", "4a", 0.2903, 0.226, 0.2551], ["Se", "4a", 0.0185, 0.2758, 0.4854], ["Se", "4a", 0.2103, 0.0038, 0.8112], ["Se", "4a", 0.213, 0.2578, 0.0636], ["Se", "4a", 0.25, 0.4603, 0.3461], ["Se", "4a", 0.4143, 0.2005, 0.6268], ["Se", "4a", 0.4847, 0.235, 0.2999]], "relaxed_in": "r²SCAN+rVV10", "starting_structure": "a measured one from the Crystallography Open Database"}, "values": {"band_gap_by_the_optimally_tuned_hybrid_in_eV": 3.02, "excess_of_the_least_direct_gap_over_the_band_gap_by_the_optimally_tuned_hybrid_in_eV": 0, "tuned_share_of_exact_exchange_at_short_range_in_%": 37, "spread_of_the_Wannier_function_that_it's_tuned_on_in_Å²": 2.21}, "notes_on_the_results": {"notes": ["At long range the share is 18.9%, the inverse of the electronic permittivity, which by perturbation theory in r²SCAN is 5.28, the mean of the principal values 4.79, 5.33 and 5.73.", "The share at short range was tuned on a Wannier function of the topmost isolated valence bands (15 per formula unit). Of the functions nearest to Se, which make up 95% of the levels near the valence top, it had the highest mean level in a first trial. Its centre is at Se, and its spread is 2.21 Å².", "In exact theory, taking an electron out of the highest filled level costs just that level's depth. A solid's bands are too spread out to show whether a hybrid obeys this, so it is asked of the function. In a cell of 66 atoms, with 0.32 eV added for the hole's periodic images, taking the electron out cost 0.18 eV more than the depth at a share of 28%, and 0.02 eV more than the depth at a share of 36%. A straight line through those gives the tuned share, 37.0%. An error of a tenth in the images' term would move that by 1.6 points.", "Band gap in the tuned hybrid, with spin–orbit coupling: 3.02 eV, direct, at Γ. Without the coupling the band gap is 3.12 eV. The change that the coupling makes was found on a coarser k-mesh."]}, "run_times": {"this_calculation": ["Our DFT code, r²SCAN DFPT permittivity and Born charges with their ground state (22 atoms, 30 k-points, 75-point k-mesh for the density and further k-points of its own for the field's response): 3.0 min on 16 vCPUs (AMD EPYC).", "pydefect, image-charge correction: 2 s on 4 vCPUs (Intel Xeon).", "Our DFT code, PBE-based global hybrid single point with band energies (22 atoms, 18 k-points, bands at 5 k-points): 2.5 min on 32 vCPUs (AMD EPYC).", "Our DFT code, PBE-based global hybrid single point with band energies (22 atoms, 9 k-points, bands at 6 k-points): 3.7 min on 16 vCPUs (AMD EPYC).", "Our DFT code, range-separated hybrid single point (22 atoms, 18 k-points): 95 s on 32 vCPUs (AMD EPYC).", "Our DFT code, range-separated hybrid single point (22 atoms, 9 k-points): 97 s on 16 vCPUs (AMD EPYC).", "Our DFT code, r²SCAN+SOC single point with band energies (22 atoms, 15 k-points, with a search for the band edges over many further k-points): 59 s on 16 vCPUs (AMD EPYC).", "Our DFT code, PBE-based global hybrid+SOC single point with band energies (22 atoms, 9 k-points, bands at 2 k-points): 27 min on 8 vCPUs (AMD EPYC)."]}}